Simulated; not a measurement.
{"film": "amorphous Ga₂O₃", "defect": "one added H", "method": "Plane-wave PAW DFT in VASP 6.6.1, with the potentials In_d, Ga_d_GW, Zn, O and H, at 450 eV, in a periodic amorphous cell of about 72 metal atoms, made self-consistent at the one k-point (¼, ¼, ¼). Each run begins with a rough one in PBEsol, which in a charged cell gives a BRMIX warning, as it starts from neutral atoms. Every run is a single point at a structure that r²SCAN relaxed in our DFT code, in a cell that a learned potential had quenched. A defect's structure is a minimum from a search about one site. It needn't be the lowest there, nor its charge the stable one. The cell has one defect for about 100 O, and a uniform background cancels any charge. Its O are matched to the perfect film's by the least movement, which also names any vacant site, and a distance from the defect is from the nearest of that site and its H. r²SCAN and LAK are meta-GGAs, and HSE06 is a screened hybrid. A shift is a core electron's binding energy, as XPS sees it, less its element's mean in the perfect cell. An initial-state shift has no hole, and is that of the depth of r²SCAN's 1s level, for the metals too. A shift with the hole comes from the cost in total energy of taking an electron from one atom's O 1s, In 3d, Ga 2p or Zn 2p shell and out of the cell, while the valence electrons relax, without spin, and the atoms and the other core electrons are held. That cost less the 1s level's depth is set against its mean over eight O, or two atoms of that metal, drawn at random from the perfect cell, and the difference is added to the initial-state shift. A defect's cell is aligned with the perfect one on the levels of the half of the atoms that lie furthest from the defect. The atoms described are any hydroxyl's O, the nearest metal to any H on metal and, where electrons are trapped, the nearby metal or pair of metals whose spheres gain most s electrons in r²SCAN. Beside an H, those must also match the metals that hold the electrons in our DFT code. If that leaves no O or no metal, the most changed one is added, which is that within 4 Å whose 1s level the defect moves most, up or down. In, Ga and Zn count as bonded to O within 2.65, 2.35 and 2.5 Å, and to H within 2.45, 2.2 and 2.25, and H to O within 1.3.", "film's_making": "The film is modelled by 8 cubic, periodic and stoichiometric cells of 180 atoms, with no surface and no hydrogen of their own. A learned potential cooled each from a melt, at 10 K/ps from 1,900 to 700 K, at no pressure. r²SCAN relaxed the cells to zero pressure, though a cube keeps a shear stress of about 1 GPa, and aged them: it put a vacancy (neutral, and +2) or a proton at each O, or a hydride beside each metal atom, relaxed, undid that and relaxed again, and kept any form that was over 0.04 eV lower with no O–O or metal–metal bond. A wider search can still find lower ones. A sputtered or ALD film isn't made so, and its structure may differ.", "known_errors": "An initial-state shift can have the wrong sign beside a defect: in our first 450 or so defects, r²SCAN's hole added 0.4 to 1.0 eV at a hydroxyl, and took 0.3 to 1.0 eV from a metal with trapped electrons, 0.2 ± 0.1 from a hydride's metal and 0.1 ± 0.2 from an O beside a vacancy. Beside a charged defect that was alone, with no free carriers, the shifts would be roughly 0.2 eV higher for each positive charge and lower for each negative one, which can be 100% of them, and that isn't added. The few drawn atoms leave the zero of the shifts with a hole unsure by about 0.04 eV, or 8% of a shift of 0.5 eV. In five defects' cells, a cutoff of 600 eV or four k-points moved r²SCAN's shifts by at most 0.01 eV, or 2% of their mean size. Between gases, such shifts were within about 5% of those of PySCF with all electrons, though each metal had only two or three gases. No larger cell was tried, and no second code has repeated a film.", "lab_check": "Against hydroxyls' measured O 1s shifts in eight crystalline hydroxides and oxyhydroxides, r²SCAN's were 14% (0.16 eV) off on average, mostly too small, which passes our bar of 25%. LAK's and HSE06's were 12% off. In amorphous InGaZnO₄, ZnGa₂O₄ and ZnAl₂O₄, seven separations of O 1s from a metal's line, less the same in that metal's own oxide, were 92% (0.23 eV) off in r²SCAN, which misses that bar, though the sources themselves scatter by 0.1 to 0.3 eV. The shifts of metal–metal bonds in GaSe and InSe had the right sign and were 33% too small, but are too few for a test. No shift at a vacancy or a hydride was checked.", "series": "XPS shifts: added H atoms in amorphous Ga₂O₃", "cell": {"name": "cell 3, site 165", "atoms_with_no_defect": "Ga72 O108", "side_Å": 12.74, "film's_density_g/cm³": 5.26}, "charge": "+1", "hydrogen_is": "a hydroxyl", "atoms_within_4_Å_of_the_defect_or_described_below,_by_their_numbers_in_this_cell,_xyz_in_Å": "H 180: 0.00 0.00 0.00; O 147: -0.05 0.88 -0.45; O 179: -0.06 -1.62 0.50; Ga 48: 1.34 1.17 -1.65; Ga 26: -1.65 -1.73 -0.71; Ga 50: -0.50 2.50 0.57; Ga 37: 0.50 -1.36 2.29; O 78: -2.96 -0.82 0.26; O 165: -2.24 1.87 1.04; O 170: 1.18 -0.27 -2.89; O 93: -0.07 0.14 3.18; Ga 6: 0.98 -3.01 -0.51; O 80: 2.52 -1.85 -0.94; O 86: -2.04 -0.94 -2.38; O 119: -0.30 -2.67 -1.87; O 79: 1.31 3.04 0.11; O 155: 3.07 0.81 -1.14; O 146: 2.38 -1.29 2.04; Ga 0: -0.55 -0.66 -3.48; Ga 2: 0.75 1.86 3.14; O 168: -0.39 3.06 2.32; O 132: 1.07 2.84 -2.40; O 75: -3.08 1.78 -1.55; Ga 54: -3.70 1.18 0.20; Ga 36: 3.85 -0.65 -0.23; O 138: 2.45 1.65 2.56", "atoms": [{"line": "O 1s of atom 147", "is": "a hydroxyl's O", "neighbours_(and_how_many_O_each_metal_has)": "Ga at 1.86 Å (4 O), Ga at 1.96 Å (5 O); H at 0.994 Å", "from_the_defect_Å": 0.99, "in_the_perfect_film": "Ga at 1.85 Å (5 O), Ga at 1.94 Å (5 O), Ga at 2.00 Å (5 O)", "moved_from_there_Å": 0.32, "initial-state_shift_in_r²SCAN_eV": 0.93, "of_which_the_change_from_the_perfect_film_eV": 0.96, "shift_with_the_hole_eV": {"r²SCAN": 1.42, "LAK": 1.56, "HSE06": 1.45}}, {"line": "Ga 2p of atom 6", "is": "the most changed metal within 4 Å", "neighbours": "O at 1.89, 1.92, 1.98, 2.00 and 2.01 Å; nearest metal Ga at 2.93 Å", "from_the_defect_Å": 3.21, "in_the_perfect_film": "O at 1.88, 1.92, 1.94, 2.01 and 2.01 Å; nearest metal Ga at 2.96 Å", "moved_from_there_Å": 0.07, "initial-state_shift_in_r²SCAN_eV": 0.24, "of_which_the_change_from_the_perfect_film_eV": 0.32, "shift_with_the_hole_eV": {"r²SCAN": 0.16, "LAK": 0.22, "HSE06": 0.17}}], "other_atoms_within_4_Å": {"columns": "the atom (and its neighbours), its distance from the defect in Å, its initial-state shift in r²SCAN, and the change in that from the perfect film, in eV", "rows": ["O 179 (Ga3) 1.69 0.37 0.56", "Ga 48 (4 O, was 5 O) 2.43 0.37 0.26", "Ga 26 (5 O) 2.49 0.12 0.18", "Ga 50 (5 O) 2.61 -0.38 0.17", "Ga 37 (4 O) 2.71 0.20 0.23", "O 78 (Ga3) 3.08 -0.07 0.11", "O 165 (Ga3) 3.10 -0.37 0.10", "O 170 (Ga3) 3.14 0.65 0.28", "O 93 (Ga3) 3.19 0.15 0.02", "O 80 (Ga3) 3.26 0.28 0.19", "O 86 (Ga3) 3.27 0.10 0.27", "O 119 (Ga3) 3.27 -0.19 0.34", "O 79 (Ga3, was Ga4) 3.31 -0.64 -0.24", "O 155 (Ga3) 3.37 0.40 0.13", "O 146 (Ga3) 3.39 0.61 0.04", "Ga 0 (4 O) 3.58 0.35 0.14", "Ga 2 (4 O) 3.73 -0.31 0.02", "O 168 (Ga3) 3.86 -0.53 0.10", "O 132 (Ga3) 3.87 0.11 0.09", "O 75 (Ga3) 3.88 0.25 0.07", "Ga 54 (5 O) 3.88 0.11 0.12", "Ga 36 (4 O) 3.91 0.43 0.08", "O 138 (Ga3) 3.91 -0.46 -0.03"]}, "initial-state_shifts_in_r²SCAN_of_the_cell's_107_O_other_than_a_hydroxyl's": {"mean_change_from_the_perfect_film_of_the_15_within_4_Å_eV": 0.14, "greatest_eV": {"here": 0.92, "at_the_same_sites_in_the_perfect_film": 0.91}, "number_over_+0.8_eV": {"here": 1, "at_the_same_sites_in_the_perfect_film": 1}}, "rough_addition_to_the_shifts_beside_the_defect_if_it_were_alone,_with_no_background_or_free_carriers,_as_a_point_charge_in_the_film's_calculated_static_permittivity_eV": 0.24, "mean_seconds_for_one_hole_on_16_vCPUs,_with_the_last_two_starting_from_r²SCAN's_orbitals": {"the start in PBEsol": 267, "r²SCAN": 356, "LAK": 344, "HSE06": 2730}, "run_times": ["r²SCAN ground state, with core levels and field gradients, in VASP, 2 runs (180 to 181 atoms): 475 to 748 s each on 16 vCPUs (Intel Xeon).", "single points with a core hole in r²SCAN, then LAK, then HSE06, in VASP, 2 runs (181 atoms): 3,615 to 3,785 s each on 16 vCPUs (AMD EPYC, Intel Xeon).", "LAK ground state, with core levels and field gradients, in VASP (181 atoms): 732 s on 16 vCPUs (AMD EPYC).", "HSE06 ground state, with core levels and field gradients, in VASP (181 atoms): 3,501 s on 16 vCPUs (AMD EPYC)."]}